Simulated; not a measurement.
{"formula": "In3VF6", "space_group": "Pnnm", "property": "lattice thermal conductivity", "of": {"temperature_K": 300}, "method": {"name": "harmonic phonons by finite displacements in r²SCAN+U", "program": "Our DFT code for the forces and phonopy 4.13 for the interpolation, with our own scripts for the force constants and sums", "known_error": "In our tests of r²SCAN, 11 of 136 crystals with a measured structure had an imaginary mode, and in 7 crystals whose lowest mode was at 20i to 73i cm⁻¹, VASP's lay within 9 cm⁻¹ of it."}, "notes": ["Its magnetic state has less symmetry than its space group, as has any distortion that comes with it, which can split modes, and where it makes two kinds of one named point, the softer is listed.", "The remaining notes are on the crystal's structure and ground state.", "In our tests on five chlorides and bromides, the gap in r²SCAN with a U was up to 1.5 eV too narrow. We have tested no fluoride, whose gap may be several eV too narrow.", "r²SCAN+U can choose the wrong magnetic order, or give one to a crystal that really has none."], "caution": "Some of these results are doubtful; see the notes after them.", "values": {"conductivity_W_per_m_K": null}, "structure": {"cell": {"a": 7.612, "b": 8.654, "c": 5.552}, "sites": [["In", "2a", 0, 0, 0], ["In", "4g", 0.4181, 0.2738, 0], ["V", "2c", 0, 0.5, 0], ["F", "4g", 0.1205, 0.2953, 0], ["F", "8h", 0.1572, 0.5733, 0.2461]], "relaxed_in": "r²SCAN+U (U = 1 eV on V)", "starting_structure": "a calculated one from the Alexandria database"}, "ground_state": {"method": "r²SCAN+U", "program": "our DFT code", "energy_above_hull_meV_per_atom": 34, "magnetic_order": "ferromagnetic", "kind_of_order_is_decided_in_this_method": false}, "notes_on_the_results": {"notes": ["No conductivity was calculated, since the Boltzmann equation needs every phonon to be real.", "There are imaginary modes at 8 of the 8 wavevectors that were calculated. The lowest calculated mode is 34i cm⁻¹ at Γ. It has 92% of its kinetic energy on In. In moves furthest. So the crystal would distort at 0 K, unless zero-point motion prevents it. Heat can make such a structure stable, which harmonic phonons can't show.", "The remaining notes are on the crystal's structure and ground state.", "The crystal's relaxation began in space group P2_1/c with 20 atoms in the primitive cell, and ended within 0.03 Å of the higher symmetry of space group Pnnm.", "The magnetic order is undecided, since the lowest states are too close to rank with confidence."]}, "run_times": {"this_property": ["Our DFT code, r²SCAN+U single point, 147 runs (spin-polarised): from 24 s (20 atoms, 64 k-points) to 2.8 min (40 atoms, 32 k-points) on 16 vCPUs, summing to 3.7 h.", "Our DFT code, PBEsol+U single point, 4 runs (20 atoms, spin-polarised): from 13 s (16 k-points, light settings) to 22 s (24 k-points) on 4 vCPUs (AMD EPYC), summing to 68 s.", "Our DFT code, PBEsol+U search for the lowest filling of the orbitals, 2 runs (20 atoms, 8 k-points, spin-polarised, light settings): 12 to 64 s each on 4 vCPUs (AMD EPYC).", "Our DFT code, PBEsol+U relaxation, 2 runs (20 atoms, spin-polarised): 17 s (24 k-points, 8 steps) and 27 s (112 k-points, 2 steps) on 16 vCPUs (AMD EPYC).", "Our DFT code, PBEsol+U single point with band energies, 2 runs (20 atoms, 112 k-points, spin-polarised): 22 s (bands at 76 k-points) and 25 s (bands at 21 k-points) on 16 vCPUs (AMD EPYC).", "Our DFT code, PBEsol+U DFPT permittivity and Born charges with their ground state (20 atoms, 60 k-points, 160-point k-mesh for the density and further k-points of its own for the field's response, spin-polarised): 10 min on 16 vCPUs (AMD EPYC).", "phonopy, phonon spectrum and thermal properties from given force constants (20 atoms): 14 s on 4 vCPUs (Intel Xeon).", "phonopy, phonon density of states from given force constants (20 atoms): 4 s on 4 vCPUs (Intel Xeon).", "Together these used 62 vCPU-hours."]}}